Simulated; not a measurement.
{"formula": "CsRbPdCl4", "space_group": "Pmmm", "property": "Bader charges", "method": {"name": "r²SCAN+rVV10, with Bader's analysis of the density", "program": "our DFT code", "known_error": "In our tests on over 100 crystals, our DFT code's and VASP's mean charges of an element differed by 0.01 e in the median, and by about 0.3 e at most, in perchlorates, where our DFT code's match a calculation with all the electrons."}, "notes": ["A Bader charge is not an oxidation state: in a salt it's usually smaller, and in an alloy it also counts how the atoms share the space.", "Our own script averages the atoms' charges, and gives any maximum of the density on a bond between two like atoms of a non-metal or metalloid to those atoms.", "The remaining notes are on the crystal's structure and ground state.", "In our tests on compounds of Rh, Ir, Pd, Pt or Au with oxygen or a halogen, the gap in r²SCAN+rVV10 was typically 30 to 50% narrower than HSE06's, which may itself be too wide."], "values": {"mean_charges_e": {"Cs": 0.87, "Rb": 0.87, "Pd": 0.64, "Cl": -0.59}, "mean_basin_volumes_Å3": {"Cs": 36.5, "Rb": 27.1, "Pd": 22.9, "Cl": 31.7}}, "structure": {"cell": {"a": 4.397, "b": 7.119, "c": 7.533}, "sites": [["Cs", "1a", 0, 0, 0], ["Rb", "1g", 0, 0.5, 0.5], ["Pd", "1d", 0.5, 0, 0.5], ["Cl", "4v", 0.5, 0.2318, 0.2836]], "relaxed_in": "r²SCAN+rVV10", "starting_structure": "a calculated one from the Open Quantum Materials Database"}, "ground_state": {"method": "r²SCAN+rVV10", "program": "our DFT code", "energy_above_hull_meV_per_atom": 9, "magnetic_order": "none"}, "notes_on_the_results": {"notes": ["The basins leave out 10% of the cell, where the density is under 0.001 electrons per bohr³."]}, "run_times": {"this_property": ["Our DFT code, r²SCAN+rVV10 single point with Bader charges (7 atoms, 168 k-points): 32 s on 4 vCPUs (Intel Xeon)."]}}